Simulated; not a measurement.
{"material": "amorphous SiO₂/largely crystalline HfO₂ with an oxide layer of 75% Ge and 25% Pr", "family": "dipole layers between amorphous silica and largely crystalline hafnia", "design": {"dopant": "Ge", "codopant": "Pr", "share": 25}, "added_cations_1e14_per_cm2": {"Ge": 5.44, "Pr": 1.81}, "method": "Learned potentials made this structure. NEP89 quenched the two films, and PET-MAD relaxed them, and then, with every mass set to 25 u, melted the middle of the stack at 5000 K, held it at 3200 K for 4.5 ps, cooled it to 1400 K in 9 ps and then to 100 K, and relaxed it. r²SCAN in our DFT code at 500 eV (PAW, Γ point, dipole correction) then relaxed it for up to 12 steps, towards 0.12 eV/Å. Atoms tagged 0 stayed where the potentials put them, and those tagged 2 moved as one body. The undoped stacks' and crystalline oxides' values were calculated beforehand in our DFT code, with the same PAW files. A threshold shift is the vacuum step of a blank, which is the same stack with a layer of HfO₂, less this stack's. The learned potential is poor for open 4f shells, so it melted La in place of Pr, and only the DFT relaxation tells the two apart. There Pr is trivalent, with its 4f electrons held in the core, so their levels are left out of the gap.", "check_against_measurements": "This method missed its check: for six elements, differences between mean shifts were 0.32 V off, where 0.25 was allowed and predicting no change gives 0.44. That supports a large change's direction, and not its size. The other quantities are unchecked. No measured shift was compared for Ge. No measured shift was compared for Pr.", "limits": "There is no silicon channel, gate metal or fixed charge, and the layer was put at the interface by hand. The potentials have no explicit long-range electrostatics. PET-MAD's energies favour large dipoles more than r²SCAN's do, so it probably exaggerates differences between layers. The slab's free faces can set its gap. The melt's height is fixed by an assumed volume for each oxide, which the added thickness mostly repeats.", "note": "This is one small glass. Its step scatters from glass to glass by 0.6 to 1.2 V, depending on the layer, so only the mean of many is a prediction. A state's shares are as our DFT code divides it among the atoms, and another division would give other shares.", "caution": "Some of these results are doubtful; see the notes after them.", "zero_of_the_shifts": "The blank only adds HfO₂ to HfO₂, which should shift nothing, yet its vacuum step lies 0.26 ± 0.05 V from that of the stack with no layer, for an unknown cause. So the zero of these shifts is unsure by about that much, and those from the blank were mostly more negative than the measured ones. This layer's mean shift is negative from the blank and positive from the stack with no layer, so the calculation doesn't show which way it moves a threshold.", "threshold_shift_of_all_cells_V": {"mean": -0.194, "standard_error": 0.071, "cells": 126, "mean_from_the_stack_with_no_layer": 0.079}, "r2SCAN": {"vacuum_step_hafnia_less_silica_eV": -1.508, "slab_gap_eV": 3.719, "highest_filled_state_shares": {"Si": 0.0, "O": 0.94, "Hf": 0.06, "Pr": 0.0, "Ge": 0.0}, "lowest_empty_state_shares": {"Si": 0.0, "O": 0.4, "Hf": 0.59, "Pr": 0.0, "Ge": 0.0}, "threshold_shift_V": -0.584, "largest_force_left_eV_per_angstrom": 0.114, "dopants": {"Ge": {"effective_coordination_number": 4.1, "oxygen_bond_angstrom": 1.761, "share_of_its_oxygens_on_Si": 0.43, "share_of_its_oxygens_on_Hf": 0.39}, "Pr": {"effective_coordination_number": 6.05, "oxygen_bond_angstrom": 2.475, "share_of_its_oxygens_on_Si": 0.27, "share_of_its_oxygens_on_Hf": 0.55}}, "Si_O_Si_bridges": 42, "oxygens_on_one_Si": 12, "O_O_bonds": 0}, "structure_from_the_learned_potentials": {"cell_angstrom": [10.5, 10.5, 29.0], "elements": "Si O Si Si Si O O O O Si O O Si O O O O O Si O O Si O O Si Si O Si O Si O O O O Si O O Si O Si O O O Si Si O Si Si Si O Si O O O Si O O O O O O O O Si O O O O O Si O O O Hf Hf Hf Hf Hf Hf O Hf O Hf O O O O O Hf Hf O O O O Hf O O O Hf O O O O O Hf O O O O Hf Hf Hf Hf O O O O O O O O Hf O Hf O O O Hf O O O O Hf O O O O Hf O Hf O O Hf O O Pr Ge O Ge O Pr O O O O O O Ge O Ge O Ge O Ge O O O", "tags": "11110110001110111110001100100110001001000111100100111100011001000011011112122121111121212221122221111212121121221211221111211221112211222222122211111111111111111111111", "positions_angstrom": [[10.234, 7.324, 11.236], [9.942, 10.078, 17.696], [4.514, 9.289, 11.794], [2.196, 7.209, 9.359], [8.864, 7.868, 6.254], [1.157, 4.516, 11.731], [2.642, 8.309, 10.414], [5.533, 2.681, 6.592], [7.373, 4.471, 5.952], [2.384, 2.802, 8.807], [3.14, 4.517, 13.861], [9.457, 3.898, 10.184], [5.754, 6.536, 11.032], [10.433, 10.126, 8.482], [4.414, 9.974, 10.344], [8.687, 1.228, 9.705], [0.869, 6.578, 10.229], [3.478, 1.851, 9.586], [7.981, 7.351, 9.301], [9.747, 3.645, 5.303], [7.304, 3.575, 8.396], [9.928, 2.061, 5.683], [4.896, 7.7, 11.786], [10.409, 2.241, 12.022], [4.35, 5.27, 8.712], [6.373, 3.944, 7.102], [0.586, 8.492, 12.033], [0.784, 9.171, 7.47], [3.167, 4.187, 8.592], [2.161, 8.069, 11.916], [4.982, 3.882, 19.384], [6.188, 0.344, 5.573], [8.029, 0.079, 7.418], [1.421, 7.861, 8.156], [0.279, 3.407, 10.96], [2.064, 2.247, 7.344], [4.922, 0.519, 7.926], [7.511, 1.473, 10.834], [10.311, 8.581, 6.333], [8.949, 4.845, 6.084], [3.718, 6.763, 8.791], [3.056, 9.249, 12.626], [7.181, 8.961, 14.111], [8.596, 4.414, 8.954], [4.708, 0.807, 9.497], [1.906, 10.106, 6.787], [2.13, 1.106, 6.211], [6.894, 10.319, 13.331], [5.07, 1.144, 6.425], [5.334, 5.141, 7.443], [3.474, 2.942, 13.848], [2.262, 2.013, 13.234], [6.11, 1.317, 10.069], [7.998, 5.773, 9.512], [7.746, 10.481, 5.812], [3.649, 1.097, 5.627], [9.071, 6.394, 5.579], [5.111, 5.291, 10.151], [7.759, 0.435, 12.084], [9.815, 1.931, 7.312], [0.899, 1.515, 5.212], [4.863, 2.866, 12.957], [9.45, 4.824, 7.641], [9.256, 0.728, 8.251], [8.181, 7.773, 7.739], [7.981, 8.925, 5.373], [2.412, 6.686, 12.639], [5.388, 10.236, 12.728], [8.751, 1.072, 5.095], [0.633, 2.274, 13.489], [6.559, 7.601, 10.037], [1.106, 2.818, 9.715], [1.47, 1.263, 20.216], [7.1, 9.168, 23.475], [7.134, 7.747, 19.562], [8.85, 6.584, 22.376], [5.347, 1.332, 22.374], [3.346, 5.067, 19.742], [5.348, 6.582, 22.378], [7.437, 5.012, 17.929], [7.135, 4.501, 19.811], [7.349, 2.98, 11.455], [10.197, 1.154, 16.417], [3.856, 7.571, 15.696], [1.847, 10.463, 23.845], [4.139, 8.692, 18.09], [0.103, 5.176, 21.897], [2.041, 9.359, 19.789], [0.099, 9.171, 23.476], [1.848, 6.582, 22.381], [0.095, 10.425, 21.892], [1.551, 4.127, 19.588], [1.928, 6.484, 20.343], [3.596, 10.42, 21.89], [0.099, 3.919, 23.478], [7.1, 2.446, 22.086], [1.846, 2.769, 23.902], [10.201, 5.87, 17.693], [8.974, 4.493, 16.883], [1.484, 8.0, 16.965], [8.585, 6.421, 20.283], [8.85, 8.02, 23.903], [3.315, 5.911, 18.002], [5.348, 10.461, 23.847], [5.463, 2.239, 18.282], [0.1, 7.701, 22.086], [3.724, 1.093, 18.007], [10.451, 7.891, 19.202], [8.846, 10.462, 23.851], [3.868, 10.031, 19.607], [8.85, 1.333, 22.376], [3.599, 9.169, 23.474], [9.827, 7.974, 17.284], [1.848, 8.023, 23.905], [5.235, 1.123, 20.218], [9.194, 1.166, 20.185], [7.1, 10.419, 21.89], [3.598, 7.695, 22.089], [1.591, 0.494, 16.308], [0.002, 2.699, 17.624], [5.706, 6.304, 20.151], [7.217, 0.363, 19.737], [0.098, 2.453, 22.083], [0.111, 9.838, 19.84], [9.275, 4.118, 19.755], [7.1, 7.695, 22.087], [8.846, 5.211, 23.848], [0.075, 5.873, 19.715], [8.465, 9.253, 19.97], [8.737, 5.683, 15.326], [5.349, 2.769, 23.9], [3.595, 5.168, 21.894], [0.163, 2.643, 19.632], [7.189, 2.529, 19.277], [7.096, 5.169, 21.892], [3.598, 2.446, 22.087], [5.346, 5.21, 23.85], [3.597, 3.917, 23.478], [8.85, 2.77, 23.904], [1.846, 1.334, 22.372], [4.015, 10.2, 15.455], [5.349, 8.02, 23.901], [7.099, 3.917, 23.476], [1.848, 5.212, 23.857], [9.515, 6.531, 12.503], [2.017, 8.776, 14.852], [6.317, 3.85, 12.572], [0.891, 6.29, 14.534], [1.584, 5.123, 13.366], [5.797, 9.182, 19.925], [5.958, 9.062, 16.134], [7.165, 3.758, 14.095], [7.767, 7.922, 17.633], [6.505, 0.381, 17.857], [5.886, 2.865, 16.48], [8.562, 2.544, 16.099], [9.849, 8.234, 15.205], [9.693, 6.713, 14.293], [6.822, 0.857, 14.634], [3.251, 0.995, 16.281], [3.541, 2.486, 15.424], [3.148, 7.468, 17.301], [6.377, 5.582, 12.224], [7.014, 2.475, 15.244], [0.536, 3.752, 14.167], [9.15, 7.982, 10.239], [10.419, 1.164, 14.422]]}, "structure_after_r2SCAN": {"cell_angstrom": [10.5, 10.5, 29.0], "elements": "Si O Si Si Si O O O O Si O O Si O O O O O Si O O Si O O Si Si O Si O Si O O O O Si O O Si O Si O O O Si Si O Si Si Si O Si O O O Si O O O O O O O O Si O O O O O Si O O O Hf Hf Hf Hf Hf Hf O Hf O Hf O O O O O Hf Hf O O O O Hf O O O Hf O O O O O Hf O O O O Hf Hf Hf Hf O O O O O O O O Hf O Hf O O O Hf O O O O Hf O O O O Hf O Hf O O Hf O O Pr Ge O Ge O Pr O O O O O O Ge O Ge O Ge O Ge O O O", "tags": "11110110001110111110001100100110001001000111100100111100011001000011011112122121111121212221122221111212121121221211221111211221112211222222122211111111111111111111111", "positions_angstrom": [[10.337, 7.536, 11.194], [10.523, 10.354, 17.648], [4.736, 9.33, 11.855], [2.253, 7.306, 9.367], [8.864, 7.868, 6.254], [1.198, 4.639, 11.691], [2.729, 8.503, 10.312], [5.533, 2.681, 6.592], [7.373, 4.471, 5.952], [2.384, 2.802, 8.807], [3.393, 4.758, 13.579], [9.509, 3.927, 10.187], [5.816, 6.567, 10.997], [10.433, 10.126, 8.482], [4.666, 10.055, 10.431], [8.723, 1.3, 9.663], [0.928, 6.715, 10.234], [3.47, 1.827, 9.587], [8.02, 7.37, 9.298], [9.747, 3.645, 5.303], [7.304, 3.575, 8.396], [9.928, 2.061, 5.683], [4.999, 7.73, 11.8], [10.629, 2.336, 12.108], [4.35, 5.27, 8.712], [6.373, 3.944, 7.102], [0.699, 8.753, 11.905], [0.784, 9.171, 7.47], [3.167, 4.187, 8.592], [2.258, 8.282, 11.834], [5.687, 4.256, 19.294], [6.188, 0.344, 5.573], [8.029, 0.079, 7.418], [1.421, 7.861, 8.156], [0.343, 3.483, 10.977], [2.064, 2.247, 7.344], [4.922, 0.519, 7.926], [7.547, 1.562, 10.762], [10.311, 8.581, 6.333], [8.949, 4.845, 6.084], [3.718, 6.763, 8.791], [3.222, 9.387, 12.586], [7.678, 9.104, 14.099], [8.608, 4.418, 8.963], [4.763, 0.861, 9.496], [1.906, 10.106, 6.787], [2.13, 1.106, 6.211], [7.207, 10.386, 13.297], [5.07, 1.144, 6.425], [5.334, 5.141, 7.443], [3.763, 3.225, 13.838], [2.614, 2.189, 13.254], [6.132, 1.518, 10.004], [8.044, 5.791, 9.531], [7.746, 10.481, 5.812], [3.649, 1.097, 5.627], [9.071, 6.394, 5.579], [5.134, 5.321, 10.149], [7.85, 0.461, 11.927], [9.815, 1.931, 7.312], [0.899, 1.515, 5.212], [5.196, 3.019, 13.073], [9.45, 4.824, 7.641], [9.256, 0.728, 8.251], [8.181, 7.773, 7.739], [7.981, 8.925, 5.373], [2.487, 6.828, 12.389], [5.638, 10.145, 12.888], [8.751, 1.072, 5.095], [0.979, 2.416, 13.504], [6.58, 7.63, 9.98], [1.124, 2.838, 9.729], [2.213, 1.65, 20.126], [7.813, 9.526, 23.372], [7.788, 8.083, 19.516], [9.563, 6.941, 22.273], [6.06, 1.69, 22.271], [4.058, 5.459, 19.614], [6.06, 6.939, 22.274], [8.154, 5.195, 17.816], [7.895, 4.805, 19.731], [7.496, 3.039, 11.428], [10.691, 1.44, 16.427], [4.426, 8.107, 15.575], [2.559, 10.82, 23.742], [4.704, 9.1, 17.998], [0.816, 5.533, 21.794], [2.699, 9.685, 19.776], [0.812, 9.528, 23.373], [2.56, 6.94, 22.278], [0.808, 10.782, 21.789], [2.252, 4.49, 19.414], [2.622, 6.826, 20.235], [4.309, 10.777, 21.787], [0.812, 4.276, 23.375], [7.812, 2.803, 21.983], [2.559, 3.126, 23.798], [10.799, 6.134, 17.594], [9.626, 4.768, 16.653], [2.064, 8.322, 16.849], [9.268, 6.736, 20.166], [9.563, 8.377, 23.8], [4.03, 6.319, 17.875], [6.06, 10.818, 23.743], [6.138, 2.594, 18.252], [0.812, 8.058, 21.983], [4.342, 1.536, 18.051], [11.111, 8.186, 19.09], [9.559, 10.819, 23.747], [4.506, 10.401, 19.562], [9.562, 1.69, 22.272], [4.312, 9.526, 23.371], [10.41, 8.214, 17.192], [2.561, 8.38, 23.801], [5.943, 1.474, 20.135], [9.917, 1.48, 20.064], [7.813, 10.776, 21.787], [4.31, 8.052, 21.985], [2.149, 0.94, 16.451], [0.513, 3.071, 17.526], [6.373, 6.658, 20.081], [7.917, 0.686, 19.632], [0.811, 2.81, 21.98], [0.766, 10.122, 19.753], [9.982, 4.413, 19.824], [7.812, 8.053, 21.984], [9.558, 5.568, 23.744], [0.77, 6.181, 19.606], [9.142, 9.564, 19.922], [9.138, 6.14, 15.329], [6.061, 3.126, 23.797], [4.308, 5.525, 21.791], [0.873, 2.982, 19.525], [7.893, 2.836, 19.202], [7.809, 5.527, 21.789], [4.31, 2.803, 21.984], [6.059, 5.567, 23.747], [4.31, 4.274, 23.374], [9.563, 3.127, 23.8], [2.558, 1.692, 22.269], [4.538, 10.763, 15.466], [6.062, 8.377, 23.798], [7.812, 4.274, 23.372], [2.561, 5.569, 23.754], [9.698, 6.814, 12.526], [2.566, 9.488, 14.904], [6.602, 3.983, 12.58], [1.186, 6.451, 14.472], [1.783, 5.33, 13.239], [6.453, 9.533, 19.828], [6.483, 9.444, 16.145], [7.618, 3.933, 14.0], [8.351, 8.248, 17.577], [7.171, 0.707, 17.766], [6.292, 3.001, 16.332], [9.042, 2.771, 15.985], [10.43, 8.63, 15.142], [10.078, 7.135, 14.24], [7.251, 1.021, 14.525], [3.796, 1.529, 16.36], [3.783, 3.019, 15.464], [3.742, 7.863, 17.17], [6.558, 5.676, 12.154], [7.484, 2.64, 15.149], [0.845, 3.881, 14.208], [9.171, 8.061, 10.211], [10.945, 1.21, 14.457]]}, "notes_on_the_results": {"known_limit": "Where our DFT code holds a lanthanide's 4f shell in the core, it uses pslibrary's PAW files with an added f projector. That projector was set by agreement with VASP, so a repeat in VASP isn't wholly independent. "}, "run_times": ["melt and quench of 2 cells with the learned potential PET-MAD, 64 runs (167 atoms): 2,354 to 7,652 s each on 4 vCPUs (AMD EPYC, Intel Xeon).", "r²SCAN relaxation in our DFT code, 128 runs (167 atoms): 115 to 1,089 s each on 16 vCPUs (AMD EPYC, Intel Xeon).", "HSE06 single point in our DFT code, 4 runs (167 atoms): 449 to 905 s each on 16 vCPUs (AMD EPYC, Intel Xeon)."]}